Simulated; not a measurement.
{"property": "capture of carriers at a defect's level", "host": "α-quartz SiO₂", "formula": "SiO2", "space_group": "P3_221", "defect": "B on a site of Si next to a vacancy of O", "symbol": "B_Si–v_O", "level": "(+1/0)", "method": "Every value is calculated by DFT, and not measured, in our plane-wave PAW DFT code. Each is under its method's name: the screened hybrid HSE06; DD-r²SCAN, which is r²SCAN with a share of 1/ε∞ = 0.417 of unscreened exact exchange; the middle-range hybrid HISS; or plain r²SCAN, whose gap is too narrow. The cell has 144 sites, on r²SCAN's lattice, with one mean-value k-point and smooth cutoffs centred on 510 eV (HSE06 and HISS) and 540 eV (DD-r²SCAN and r²SCAN). Each charge's start came from a search of many sites, shapes and spins in r²SCAN and HSE06, on an earlier build. HSE06 relaxed those starts. To find two states that a downhill path joins, one charge's structure is then given the other charge and relaxed. Each method relaxed both states at those spins, and followed each along the line through the minima, with closed shells kept unpolarised. Lower electronic states were searched for at both minima's structures, and not at the other points. The points take a looser SCF tolerance than the default, which moved a test's energy by under 0.2 meV. Where the carrier leaves its orbital on the defect, the difference of the two curves is extended as a straight line. Levels have Kumagai and Oba's correction (Phys. Rev. B 89, 195205), and count from that method's own band edges. The ions beyond the cell are added, as a second vibration that a point charge displaces, to the relaxation energies, Huang–Rhys factors, light, barriers and cross-sections. Cross-sections follow Alkauskas, Yan and Van de Walle (Phys. Rev. B 90, 075202), on each method's anharmonic curves. All take HSE06's electron–phonon coupling with the bands within 26 meV of the edge, uncorrected for the cell's charge, and a point charge's Sommerfeld factor at HSE06's harmonic mean mass. That analysis is by our own code. There is no spin–orbit coupling, dispersion term, vibrational entropy or narrowing of the gap by vibrations.", "lab_check": {"result": "This kind missed most of the marks that were set before it was compared with measurements. Only its levels passed. The figures are HSE06's, mostly for Si, Ge and GaN, and no gate oxide or silicon nitride was checked.", "levels": "Passed in HSE06 and DD-r²SCAN, and missed in the other two. 55 of 57 were found, and missed by 0.13 eV on average (10% of the gap), and by up to 0.67. DD-r²SCAN's missed by 0.13, HISS's by 0.18 and r²SCAN's by 0.28. Differences within a host missed by 0.14 eV, which is 90% of their mean size, though those over 0.2 eV had the right sign in 93% of pairs. The only three in oxides (Ga₂O₃ and ZnO) were all about 0.4 eV too shallow (34 to 71% of their depth). HSE06's gaps of GaN and AlN are 8% too narrow, and the other hybrids' 5 to 16% too wide. Oxides' gaps may be further off.", "relaxation_energies": "Missed. 20 were too large by 0.17 eV on average (53% of the measured mean), as an offset and not a factor, and the other hybrids' were larger still. In GaN about 0.07 eV of that comes from how the measured ones are defined. Changes within a host were good to 28%, and those over 0.1 eV had the right sign in 96% of pairs. Ten phonon energies were 37% too low, largely as they leave out the ions beyond the cell.", "light": "Missed. All 16 energies were too low, by 0.45 eV on average (17%; DD-r²SCAN's missed by 12% and HISS's by 11%) and by up to 1.3 in ZnO, though changes over 0.2 eV within a host all had the right sign. Ten widths in GaN were within 11% on average, but their order was unreliable.", "cross_sections": "Missed badly. 30 of 44 got a value. The 16 that release under three times their relaxation energy were off by a median factor of 10, and by up to 10⁵. The other 14 were off by a median factor of about 6,000, and by up to 10¹⁰ or more, nearly all too low, as were all 7 at attractive centres.", "barriers": "Missed. The cross-sections' own had a value for only 11, which missed by 0.02 eV on average, or as much as their size. Of the 16 classical barriers on the curves, 8 were under 0.1 eV, and the rest were 0.12 to 2.3 eV. So a high barrier or a small cross-section here doesn't show that the real capture is slow."}, "known_error": "A random sample, of 69 levels of 25 defects, was repeated in HSE06 in a cell about twice as large, at one k-point. In gaps over 2 eV the levels moved by 0.3% of the gap on average, the relaxation energies by 1.5% of their mean and the barriers by 5% of theirs. In narrower gaps those were 1.3%, 7% and 27%, the last mostly in a few cases. Cross-sections typically moved under twofold, but at worst by over 10⁵ (in Ge). By the later, fuller set of those repeats, about one in nine distances between the minima, and one in seven Huang–Rhys factors, moved by 10% or more. Searching 26 crossings in all coordinates changed their barriers by about 20% of their mean, and lowered 5 by over 0.1 eV. In a small cell, VASP's HSE06 repeated 172 sums of the two relaxation energies to 0.3% of their mean in the wider gaps, and to 0.5% in the narrower. In one more it ended in another electronic state, and was 55% higher. A barrier that rests on an extended curve is rough. Searching 61 defects again, with three times the random moves, found a lower state at 7 of their 183 stable charges (4%).", "definitions": "Q is the mass-weighted distance along the straight line from the higher charge's minimum (x = 0) to the lower's (x = 1). A charge's relaxation energy is its energy at the other's structure above its own minimum. Its phonon energy is from the cell's curvature along Q about that minimum, and its Huang–Rhys factor counts the phonons in its relaxation. A barrier on the curves is the least classical energy at which the two states meet, with the carrier at its band's edge. Tunnelling or a crossing off the line can make a real activation energy far lower, and a repulsive centre's field adds to it. Marcus's is (released − λ)²/4λ, for the mean relaxation energy λ, where the two are within twofold. A capture is inverted if it releases more than the final charge's relaxation energy. Light's energies are vertical ones, between the level and that band's edge. They're given where they lie in the gap and both charges keep the carrier on the defect, and don't show that it glows. A width is at half height, for a Gaussian. It takes one vibration along the line for all those in the cell, and so is narrower than they would give wherever soft and stiff ones both take part. A cross-section is for direct capture by many phonons alone, into one final structure, and is the coefficient over √(3kT/m), with the density-of-states mass. It leaves out capture through excited or hydrogen-like states, other vibrations, Auger capture and light, so a real one can be far larger. The carrier is taken to be in its band, though many oxides trap holes by themselves. A host's atom between the sites, with an empty site beside it, has sometimes just swung aside by about 1 Å, with its bonds whole. A small v is a vacancy.", "notes_with_values_in_HSE06_unless_they_name_another_method": ["Some of these results are doubtful; see the notes after them."], "band_gap_eV": {"HSE06": 7.82, "DD-r²SCAN": 10.58, "HISS": 8.97, "r²SCAN": 6.61}, "level_above_valence_band_eV": {"HSE06": 5.21, "DD-r²SCAN": 6.9, "HISS": 5.98, "r²SCAN": 4.27}, "distance_between_the_minima_u½Å": {"HSE06": 9.9, "DD-r²SCAN": 10.51, "HISS": 10.38, "r²SCAN": 9.78}, "longest_move_of_an_atom_Å": {"HSE06": 0.98, "DD-r²SCAN": 0.96, "HISS": 0.98, "r²SCAN": 0.98}, "part_of_each_relaxation_energy_from_ions_beyond_the_cell_eV": 0.33, "states": [{"charge": 1, "net_spin_μB": 0, "structure_in_HSE06": "One Si lies between the sites, with 4 O at 1.58 to 1.81 Å. One B lies 0.66 Å from a 4-fold site of Si, with 3 O at 1.35 to 1.37 Å. A 2-fold site of O is empty, 3.00 Å from the Si and 2.27 Å from the B. A 4-fold site of Si is empty, 1.39 Å from the Si and 3.67 Å from the B. The two empty sites are 1.62 Å apart. Those two atoms are 5.00 Å apart.", "relaxation_energy_eV": {"HSE06": 2.99, "DD-r²SCAN": 3.24, "HISS": 3.19, "r²SCAN": 2.89}, "phonon_energy_meV": {"HSE06": 33, "DD-r²SCAN": 34, "HISS": 33, "r²SCAN": 32}, "Huang_Rhys_factor": {"HSE06": 83.0, "DD-r²SCAN": 87.0, "HISS": 88.0, "r²SCAN": 82.0}}, {"charge": 0, "net_spin_μB": 1, "structure_in_HSE06": "One B lies 0.61 Å from a 4-fold site of Si, with 3 O at 1.36 to 1.37 Å. A 2-fold site of O is empty, 2.21 Å from the B.", "relaxation_is_a_rough_one_from_an_extended_curve_in": "HSE06, DD-r²SCAN, HISS and r²SCAN", "relaxation_energy_eV": {"HSE06": 3.26, "DD-r²SCAN": 4.13, "HISS": 3.93, "r²SCAN": 3.41}, "phonon_energy_meV": {"HSE06": 18, "DD-r²SCAN": 17, "HISS": 17, "r²SCAN": 18}, "Huang_Rhys_factor": {"HSE06": 170.0, "DD-r²SCAN": 220.0, "HISS": 210.0, "r²SCAN": 180.0}}], "electron_capture": {"reaction": "B_Si–v_O(+1) + e⁻ → B_Si–v_O(0)", "centre": "attractive", "energy_released_eV": {"HSE06": 2.62, "DD-r²SCAN": 3.68, "HISS": 2.99, "r²SCAN": 2.34}, "barrier_rests_on_an_extended_curve_in": "HSE06, DD-r²SCAN, HISS and r²SCAN", "barrier_on_the_curves_eV": {"HSE06": 0.08, "DD-r²SCAN": 0.03}, "Marcus's_barrier_eV": {"HSE06": 0.02, "DD-r²SCAN": 0.0, "HISS": 0.02, "r²SCAN": 0.05}, "absorbed_light_that_frees_the_carrier_eV": {"HSE06": 5.61, "DD-r²SCAN": 6.92, "HISS": 6.18, "r²SCAN": 5.22}, "doubts_on_the_cross_section": "A value over 8.7e-14 cm² passes what s-wave scattering allows at 300 K, so it only shows that the capture is very fast.", "direct_multiphonon_cross_section_at_300_K_cm²": {"HSE06": 6.9e-14, "DD-r²SCAN": 3.4e-13, "HISS": 1.3e-14, "r²SCAN": 2.5e-15}, "its_range_among_the_hybrids_in_decades": 1.4, "in_HSE06": {"coupling_eV_per_u½Å": 0.015, "coupling_taken_at": "B_Si–v_O(0)", "Sommerfeld_factor_at_300_K": 25.0, "coefficient_at_300_K_cm³_per_s": 1.1e-06, "cross_section_cm²": {"150 K": 5.9e-14, "450 K": 7.3e-14}, "its_activation_energy_near_300_K_eV": 0.01}}, "hole_capture": {"reaction": "B_Si–v_O(0) + h⁺ → B_Si–v_O(+1)", "centre": "neutral", "energy_released_eV": {"HSE06": 5.21, "DD-r²SCAN": 6.9, "HISS": 5.98, "r²SCAN": 4.27}, "barrier_on_the_curves_eV": {"HSE06": "not found, as the level stops moving", "DD-r²SCAN": "not found, as the level stops moving", "HISS": "not found, as the level stops moving"}, "Marcus's_barrier_eV": {"HSE06": 0.35, "DD-r²SCAN": 0.7, "HISS": 0.41, "r²SCAN": 0.1}, "emitted_light_eV": {"HSE06": 2.21, "DD-r²SCAN": 3.67, "HISS": 2.79, "r²SCAN": 1.38}, "its_width_at_0_K_eV": {"HSE06": 0.54, "DD-r²SCAN": 0.54, "HISS": 0.54, "r²SCAN": 0.54}, "direct_multiphonon_cross_section_at_300_K_cm²": {"r²SCAN": 2.2e-20}, "in_HSE06": {"coupling_eV_per_u½Å": 0.0083, "coupling_taken_at": "B_Si–v_O(0)", "Sommerfeld_factor_at_300_K": 1.0}}, "agreement_between_methods": {"the_level_lies": {"in the gap's upper half": "HSE06, DD-r²SCAN, HISS and r²SCAN"}, "the_electron's_capture_is": {"not inverted": "HSE06, DD-r²SCAN, HISS and r²SCAN"}, "the_hole's_capture_is": {"inverted": "HSE06, DD-r²SCAN, HISS and r²SCAN"}, "range_of_λ_among_the_hybrids_as_percent_of_its_mean": 16}, "atoms_in_HSE06": {"orbital_that_takes_the_carrier": "By Löwdin's projections at x = 0.44 and one k-point, which can make like atoms differ, it has 57% on Si1 (mostly s), 10% on O7 (mostly p), 7% on O4 (mostly p), 6% on O5 (mostly p) and 5% on O6 (mostly p), and 1% on the half of the atoms that is furthest from the defect.", "bonds_and_near_distances_that_change_most_Å_from_+1_to_0": ["Si1–O7 1.813 → 2.978", "Si1–B1 5.001 → 4.392", "Si2–O7 1.771 → 1.608", "Si3–O7 1.770 → 1.610", "O5–Si1 1.578 → 1.624", "Si1–O6 1.595 → 1.641", "Si1–O4 1.578 → 1.623"], "shortest_distances_between_a_vacancy's_neighbours_Å": ["Si–B 5.00 → 4.39 (3.06 in the perfect crystal)"], "columns": "atom | place at x = 0, in Å from the defect's middle | move to x = 1, in Å | moments at x = 0 and 1, in μB | Bader charges likewise", "nearest_atoms": ["Si1 | -1.25 1.27 -1.49 | 0.24 -0.27 0.46 | 0.00 0.59 | 3.33 2.55", "B1 | 1.15 -1.95 1.48 | 0.00 0.07 -0.01 | 0.00 0.00 | 2.45 2.45", "O1 | 0.05 -1.81 2.25 | 0.04 -0.01 0.05 | 0.00 0.00 | -1.66 -1.66", "O2 | 2.36 -1.55 1.95 | -0.03 0.26 -0.13 | 0.00 0.00 | -1.66 -1.66", "O3 | 1.06 -2.50 0.23 | -0.01 -0.06 0.05 | 0.00 0.00 | -1.64 -1.65", "O4 | -1.60 1.91 -0.09 | 0.62 -0.45 0.61 | 0.00 0.09 | -1.67 -1.68", "O5 | -1.65 -0.26 -1.57 | 0.37 -0.34 0.43 | 0.00 0.07 | -1.66 -1.67", "O6 | 0.26 1.47 -1.95 | 0.17 -0.17 0.20 | 0.00 0.07 | -1.66 -1.67", "O7 | -2.19 2.24 -2.70 | -0.33 0.15 -0.49 | 0.00 0.06 | -1.70 -1.69", "Si2 | -3.86 2.64 -2.27 | -0.06 0.00 -0.17 | 0.00 0.03 | 3.33 3.35", "Si3 | -1.38 2.88 -4.14 | -0.06 0.05 -0.12 | 0.00 0.01 | 3.33 3.35"]}, "curves_in_HSE06": {"columns": "x | Q in u½Å | the cell's energy in eV above its own minimum, of B_Si–v_O(+1) | of B_Si–v_O(0). Brackets mark a point that the curve leaves out, as one charge's electrons are changing their state there or before it, and a dash one that wasn't obtained.", "points": ["-0.34 | -3.39 | 2.669 | (4.947)", "-0.27 | -2.71 | 1.458 | (3.750)", "-0.20 | -1.96 | 0.641 | (2.943)", "-0.13 | -1.31 | 0.251 | (2.554)", "0.00 | 0.00 | 0.000 | (2.262)", "0.11 | 1.10 | 0.110 | (2.202)", "0.22 | 2.20 | 0.361 | 1.966", "0.33 | 3.30 | 0.676 | 1.525", "0.44 | 4.40 | 1.013 | 1.070", "0.56 | 5.50 | 1.350 | 0.684", "0.67 | 6.60 | 1.679 | 0.385", "0.78 | 7.70 | 2.002 | 0.172", "0.89 | 8.80 | 2.325 | 0.043", "1.00 | 9.90 | 2.660 | 0.000", "1.20 | 11.87 | 3.335 | 0.151", "1.39 | 13.79 | 4.167 | 0.620", "1.58 | 15.65 | 5.210 | 1.419", "1.77 | 17.52 | 6.576 | 2.617"]}, "host_crystal": {"primitive_cell_Å": ["4.9192 0.0000 0.0000", "-2.4596 4.2602 0.0000", "0.0000 0.0000 5.4160"], "supercell_matrix": [[-2, 1, 0], [-2, -3, 0], [2, 1, 2]], "nearest_image_Å": 13, "means_over_directions_in_r²SCAN": {"optical_permittivity": 2.4, "static_permittivity": 4.5, "mean_longitudinal_optical_phonon_meV": 124}, "masses_of_one_band_and_valley_in_HSE06": {"electron": {"density_of_states": 0.49, "harmonic_mean": 0.49}, "hole": {"density_of_states": 4.2, "harmonic_mean": 3.0}}}, "notes_on_the_results": {"notes_with_values_in_HSE06_unless_they_name_another_method": ["This B_Si–v_O(0) lies 0.56 eV above the lowest that was found at that charge, and so is metastable. The level between the two charges' lowest states is at 4.64 eV from the valence band's edge.", "In HSE06, DD-r²SCAN and HISS the level stops moving along the line before it reaches the valence band. An excited state, which an extended curve may follow, or other motions could still take it there, so this doesn't show that holes are captured slowly.", "In HSE06, DD-r²SCAN, HISS and r²SCAN an atom moves by over 0.6 Å, so one straight vibration describes the change only roughly.", "A level that involves a strongly relaxed state can depend on the cell. "]}, "run_times": ["HSE06 relaxation and search for lower electronic states in our DFT code, 4 runs (143 atoms): 14 to 23 s each on one H200.", "HSE06 in our DFT code: both charges' relaxations, the points of both curves, and the searches for lower electronic states (143 atoms): 129 s on one H200.", "HSE06 relaxation of the perfect supercell, and band edges in the primitive cell, in our DFT code (144 atoms): 15 s on one H200.", "HSE06 electron–phonon couplings with the band edges in our DFT code (143 atoms): 66 s on one H200.", "DD-r²SCAN in our DFT code: both charges' relaxations, the points of both curves, and the searches for lower electronic states (143 atoms): 214 s on one H200.", "DD-r²SCAN relaxation of the perfect supercell, and band edges in the primitive cell, in our DFT code (144 atoms): 14 s on one H200.", "HISS in our DFT code: both charges' relaxations, the points of both curves, and the searches for lower electronic states (143 atoms): 248 s on one H200.", "HISS relaxation of the perfect supercell, and band edges in the primitive cell, in our DFT code (144 atoms): 24 s on one H200.", "r²SCAN in our DFT code: both charges' relaxations, the points of both curves, and the searches for lower electronic states (143 atoms): 410 s on 32 vCPUs (AMD EPYC).", "r²SCAN relaxation of the perfect supercell, and band edges in the primitive cell, in our DFT code (144 atoms): 10 s on 32 vCPUs (AMD EPYC)."]}